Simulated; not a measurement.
{"formula": "LaMnCrO6", "space_group": "P-31c", "property": "electronic permittivity and Born charges", "method": {"name": "HSE06 perturbation theory, with the ions held, on the structure from r²SCAN+U (U = 1.7 eV on Mn and 1 eV on Cr), in its magnetic order", "program": "dft", "known_error": "In our tests of HSE06 on 15 magnetic insulators, beside four in which it gave no value or didn't finish, the electronic permittivity was typically 6% from the measured one, and no crystal's mean error was much over 10%, except in two compounds of Eu, whose values were 20 and 51% too high."}, "notes": ["The indices and the reflectance, at normal incidence, hold well below the gap and above the vibrations, and the polarisability is by Clausius and Mossotti's relation. A single permittivity is a mean over directions, and the single index and the reflectance follow from the mean electronic permittivity. The principal indices are listed lowest first, and the birefringence is their spread.", "Tensors have x along a and y in the plane of a and b, and a Born tensor is that of the atom at its site's listed position, with a row for each direction of the field.", "The structure's stability wasn't tested in HSE06.", "The remaining notes are on the crystal's structure and ground state.", "In our tests on oxides, the gap in r²SCAN with a U missed measured ones by 0.5 eV on average, and was about as often too wide as too narrow.", "r²SCAN+U can choose the wrong magnetic order, or give one to a crystal that really has none."], "caution": "Some of these results are doubtful; see the notes after them.", "structure": {"cell": {"a": 4.962, "c": 10.302}, "sites": [["La", "2b", 0, 0, 0], ["Mn", "2c", "1/3", "2/3", 0.25], ["Cr", "2d", "2/3", "1/3", 0.25], ["O", "12i", 0.0031, 0.3865, 0.6477]], "relaxed_in": "r²SCAN+U (U = 1.7 eV on Mn and 1 eV on Cr)", "starting_structure": "a calculated one from the Open Quantum Materials Database"}, "values": {"electronic_permittivity": 6.09, "refractive_index": 2.47, "principal_refractive_indices": [2.168, 2.604, 2.604], "birefringence": 0.437, "reflectance_below_the_gap": 0.179, "electronic_polarisability_Å3_per_formula_unit": 16.5, "electronic_permittivity_tensor": [[6.78, 0, 0], [0, 6.78, 0], [0, 0, 4.7]], "born_charges_e": [{"site": "La", "mean": 4.96, "tensor": [[4.38, -0.33, 0], [0.33, 4.38, 0], [0, 0, 6.13]]}, {"site": "Mn", "mean": 4.05, "tensor": [[5.22, 0, 0], [0, 5.22, 0], [0, 0, 1.69]]}, {"site": "Cr", "mean": 6.08, "tensor": [[7.2, 0, 0], [0, 7.2, 0], [0, 0, 3.83]]}, {"site": "O", "mean": -2.51, "tensor": [[-3.05, -1.0, 0.09], [-0.7, -2.55, -1.25], [0.28, -1.04, -1.94]]}]}, "ground_state": {"method": "r²SCAN+U", "program": "dft", "energy_above_hull_meV_per_atom": 67, "magnetic_order": "ferromagnetic"}, "notes_on_the_results": {"notes": ["Where the gap without exact exchange is narrow or closed, as it is here, HSE06's electronic permittivity can be far off."]}, "run_times": {"this_property": ["HSE06 single point (18 atoms, 48 k-points, spin-polarised): 2.0 min on 16 vCPUs (Intel Xeon).", "HSE06 DFPT permittivity and Born charges with their ground state (18 atoms, 48 k-points, further k-points of its own for the field's response, spin-polarised): 5.8 min on 32 vCPUs (Intel Xeon).", "Together these used 3.7 vCPU-hours."]}}